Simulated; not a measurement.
{"formula": "La2Ir2Si2B", "space_group": "C2/m", "property": "electric field gradients and quadrupole couplings", "method": {"name": "r²SCAN", "program": "dft", "known_error": "These runs use's own PAW data, which differ from the ground state's."}, "notes": ["The gradients are for atoms at rest. Vzz is the tensor's principal value of largest size. A coupling is the size of eQVzz/h, for the isotope's tabulated quadrupole moment Q (Stone, IAEA, INDC(NDS)-0833, 2021).", "Spin–orbit coupling is left out, which can move the gradients at and beside Ir. In our tests it moved some heavy elements' by next to nothing, and Bi's in Bi₂Se₃ by over half."], "caution": "Some of these results are doubtful; see the notes after them.", "values": {"sites": {"La": {"Vzz_1e21_V_per_m2": 7.15, "asymmetry": 0.21, "isotope": "139La", "quadrupole_coupling_size_MHz": 35.6, "highest_NQR_line_MHz": 7.59}, "Ir": {"Vzz_1e21_V_per_m2": -6.28, "asymmetry": 0.97, "Vzz_axis": "at 33° to its shortest bond (to B)", "isotope": "191Ir", "quadrupole_coupling_size_MHz": 124, "highest_NQR_line_MHz": 71.0}, "Si": {"Vzz_1e21_V_per_m2": 4.71, "asymmetry": 0.08}, "B": {"Vzz_1e21_V_per_m2": -2.24, "asymmetry": 0.09, "isotope": "11B", "quadrupole_coupling_size_MHz": 2.19, "highest_NQR_line_MHz": 1.1}}}, "structure": {"cell": {"a": 11.396, "b": 4.182, "c": 7.284, "beta": 127.86}, "sites": [["La", "4i", 0.4352, 0, 0.6856], ["Ir", "4i", 0.1986, 0, 0.0816], ["Si", "4i", 0.1819, 0, 0.7347], ["B", "2a", 0, 0, 0]], "relaxed_in": "r²SCAN", "starting_structure": "a calculated one from the Alexandria database"}, "ground_state": {"method": "r²SCAN", "program": "dft", "energy_above_hull_meV_per_atom": 18, "magnetic_order": "none"}, "notes_on_the_results": {"notes": ["By Löwdin's projections in the DFT code, Ir's d orbitals hold 7.93 electrons, and dxy + dx²−y² − (dxz + dyz)/2 − dz² is +0.02, with z along the axis of Vzz. These counts move charge from anions to cations, so they compare only between sites with like neighbours, and to about 0.03 electron. A positive imbalance makes Vzz more positive, but uneven p orbitals, which aren't counted, often outweigh it.", "The gradient at Ir is less sure than the known error says.", "At La, Si and B, a coarser mesh of k-points may change the gradient by up to a quarter, or by 0.04 × 10²¹ V/m² where it is small.", "Where the asymmetry is near 1, Vzz's sign and axis say little."]}, "run_times": {"this_property": ["r²SCAN single point with electric field gradients (7 atoms, 2,880 k-points): 2.3 min on 4 vCPUs (Intel Xeon).", "r²SCAN single point with electric field gradients on a coarser k-mesh as a check (7 atoms, 1,536 k-points): 1.8 min on 4 vCPUs (Intel Xeon).", "r²SCAN single point (7 atoms, 672 k-points): 11 s on 16 vCPUs (AMD EPYC).", "Together these used 19 vCPU-minutes."]}}